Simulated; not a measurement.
{"formula": "C12H18BrNO3", "space_group": "P2_1", "property": "spin–orbit splittings at the band edges", "method": {"name": "r²SCAN with spin–orbit coupling", "program": "dft", "known_error": "In our tests on 11 semiconductors with no atom heavier than tellurium, r²SCAN's split-off energies were typically 5% under the measured ones (in Carrier and Wei, arXiv:cond-mat/0403409), while its gaps are usually too narrow, and its spin splittings have had only one test against measurement (Sakano et al., arXiv:1205.3005)."}, "notes": ["The bands, and so the gap, were made self-consistent with spin–orbit coupling, with no atom moved.", "Coordinates of k are in the reciprocal axes of the conventional cell.", "The remaining notes are on the crystal's structure and ground state.", "In a crystal of molecules, the gap in r²SCAN+rVV10 was typically 35 to 45% narrower than by G₀W₀ in our tests."], "values": {"r²SCAN_gap_without_the_coupling_eV": 3.54, "r²SCAN_gap_with_the_coupling_eV": 3.52, "valence_top_at": "near k = (0.08, 0, 0.08)", "conduction_bottom_at": "zone-boundary point k = (0, 0.5, 0)", "valence_spin_splitting_meV": 11, "valence_spin_splitting_coefficient_α_eV_Å": 0.1, "conduction_spin_splitting_meV": 0, "conduction_spin_splitting_coefficient_α_eV_Å": 0.12}, "structure": {"cell": {"a": 9.829, "b": 6.13, "c": 10.593, "beta": 93.26}, "sites": [["C", "2a", 0.0105, 0, 0.1231], ["C", "2a", 0.1411, 0.3247, 0.2153], ["C", "2a", 0.1407, 0.129, 0.1327], ["C", "2a", 0.1783, 0.8704, 0.4975], ["C", "2a", 0.1846, 0.6324, 0.4565], ["C", "2a", 0.2396, 0.487, 0.5649], ["C", "2a", 0.2438, 0.1009, 0.0566], ["C", "2a", 0.2396, 0.9481, 0.9491], ["C", "2a", 0.2666, 0.6138, 0.3377], ["C", "2a", 0.2823, 0.0503, 0.8282], ["C", "2a", 0.3755, 0.274, 0.3164], ["C", "2a", 0.4206, 0.634, 0.3611], ["H", "2a", 0.0399, 0.5089, 0.9714], ["H", "2a", 0.0608, 0.5615, 0.8103], ["H", "2a", 0.0298, 0.8275, 0.1439], ["H", "2a", 0.0812, 0.5797, 0.4281], ["H", "2a", 0.118, 0.8865, 0.5805], ["H", "2a", 0.1317, 0.9724, 0.422], ["H", "2a", 0.1429, 0.864, 0.9353], ["H", "2a", 0.1723, 0.4973, 0.6432], ["H", "2a", 0.2033, 0.1661, 0.7955], ["H", "2a", 0.2435, 0.3154, 0.5372], ["H", "2a", 0.2293, 0.7323, 0.2673], ["H", "2a", 0.2801, 0.9345, 0.5221], ["H", "2a", 0.2931, 0.9284, 0.7547], ["H", "2a", 0.3339, 0.2033, 0.067], ["H", "2a", 0.3414, 0.5365, 0.6012], ["H", "2a", 0.378, 0.1388, 0.8442], ["H", "2a", 0.4518, 0.716, 0.4489], ["H", "2a", 0.4678, 0.7116, 0.2824], ["O", "2a", 0.0376, 0.436, 0.2184], ["O", "2a", 0.3943, 0.0809, 0.3072], ["O", "2a", 0.4687, 0.4101, 0.3702], ["N", "2a", 0.2588, 0.3943, 0.2811], ["Br", "2a", 0.3695, 0.6999, 0.9947]], "relaxed_in": "r²SCAN+rVV10", "starting_structure": "a measured one from the Crystallography Open Database"}, "ground_state": {"method": "r²SCAN+rVV10", "program": "dft", "energy_above_hull_meV_per_atom": 182, "magnetic_order": "none"}, "notes_on_the_results": {"notes": ["Without the coupling, neither edge is a threefold level that lies clear of the other bands, so no split-off energy is given.", "Spins at the valence edge: the band's two branches lie 11 meV apart. The edge lies 0.075 Å⁻¹ from Γ, where time reversal makes them meet, and 3.1 meV higher than the band there. Near Γ they part by 2αk, with a linear coefficient α of 0.10 eV Å along [1 0 0] and next to nothing across it. The spins keep mostly to one axis, along [1 0 2]. Their component along it makes up 98% of their squared length, with each direction of k weighted by its splitting squared. Rashba's pattern makes up 53% of the spins' squared length, with the same weights.", "Spins at the conduction edge: the band's two branches lie within 1 meV of each other. Near the zone-boundary point k = (0, 0.5, 0) they part by 2αk, with a linear coefficient α of 0.12 eV Å along [0 1 0] and next to nothing across it. The spins keep mostly to one axis, along [0 1 0]. Their component along it makes up 100% of their squared length, with each direction of k weighted by its splitting squared. Rashba's pattern makes up 0% of the spins' squared length, with the same weights.", "The remaining notes are on the crystal's structure and ground state.", "Its volume ends 6% smaller than in the measured structure from which it began. The calculation leaves out thermal and zero-point expansion."]}, "run_times": {"this_property": ["r²SCAN single point, 2 runs (70 atoms): 6 s (18 k-points) and 18 s (60 k-points) on 16 vCPUs (AMD EPYC).", "r²SCAN single point with band energies, 3 runs (70 atoms, 18 k-points): from 17 s (bands at 15 k-points) to 36 s (bands at 67 k-points) on 16 vCPUs (AMD EPYC), summing to 73 s.", "r²SCAN+SOC single point with band energies (70 atoms, 18 k-points, with a search for the band edges over many further k-points): 2.1 min on 16 vCPUs (AMD EPYC).", "Together these used 59 vCPU-minutes."]}}